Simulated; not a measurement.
{"formula": "Th4GeAsS2", "space_group": "P2/m", "property": "Bader charges", "method": {"name": "r²SCAN+rVV10, with Bader's analysis of the density", "program": "our DFT code", "known_error": "In our tests on over 100 crystals, our DFT code's and VASP's mean charges of an element differed by 0.01 e in the median, and by about 0.3 e at most, in perchlorates, where our DFT code's match a calculation with all the electrons."}, "notes": ["A Bader charge is not an oxidation state: in a salt it's usually smaller, and in an alloy it also counts how the atoms share the space.", "Our own script averages the atoms' charges, and gives any maximum of the density on a bond between two like atoms of a non-metal or metalloid to those atoms.", "Electrons between the atoms, as in an electride, count as an atom's unless the density has a maximum there.", "The values leave out spin–orbit coupling."], "values": {"mean_charges_e": {"Th": 1.77, "Ge": -1.94, "As": -1.82, "S": -1.66}, "mean_basin_volumes_Å3": {"Th": 23.6, "Ge": 29.6, "As": 29.5, "S": 24.8}}, "structure": {"cell": {"a": 7.113, "b": 4.183, "c": 7.251, "beta": 109.83}, "sites": [["Th", "2m", 0.2594, 0, 0.7557], ["Th", "2n", 0.258, 0.5, 0.2503], ["Ge", "1a", 0, 0, 0], ["As", "1f", 0, 0.5, 0.5], ["S", "1e", 0.5, 0.5, 0], ["S", "1g", 0.5, 0, 0.5]], "relaxed_in": "r²SCAN+rVV10", "starting_structure": "a calculated one from the Alexandria database"}, "ground_state": {"method": "r²SCAN+rVV10", "program": "our DFT code", "energy_above_hull_meV_per_atom": 3, "magnetic_order": "none"}, "run_times": {"this_property": ["Our DFT code, r²SCAN+rVV10 single point with Bader charges (8 atoms, 420 k-points): 16 s on 16 vCPUs (Intel Xeon)."]}}